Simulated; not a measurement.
{"formula": "BiOCl", "space_group": "P4/nmm", "property": "the electronic and static permittivities, Born charges and optical vibrations at Γ", "method": {"name": "the dielectric response, starting from the crystal as relaxed in RPBE", "program": "our DFT code", "run_in": "RPBE", "as_run": ["Our DFT code calculated the response to a field and the vibrations at Γ by perturbation theory in RPBE, for the relaxed crystal."], "by_quantity": ["birefringence: RPBE, of the electrons alone, at long wavelengths; in size", "refractive index: RPBE, of the electrons alone, at long wavelengths"], "in_general": "Perturbation theory gives the electronic permittivity and, except in most magnets, the Born charges. Where it can't take the ground state's functional, another stands in. Harmonic vibrations give the ions' part. Against measurements, r²SCAN's electronic permittivity was typically 5% off (HSE06's 2%), at worst 31% high or 66% low, and the top frequency 3%. Across 120 crystals, r²SCAN's static permittivity was typically 4% off below 20, and 21% above. Our DFT code gives the electrons' response and force constants. A repeat uses VASP. Our own scripts take slopes where runs give only forces or Berry phases, impose symmetry and sum rules, find the modes, and apply Gonze and Lee's formulas."}, "notes": ["Our DFT code calculated the response to a field and the vibrations at Γ by perturbation theory in RPBE, for the relaxed crystal."], "caution": "Some of these results are doubtful; see the notes after them.", "structure": {"origin_choice": 2, "cell": {"a": 3.936, "c": 9.53}, "sites": [["Bi", "2c", 0.25, 0.25, 0.1349], ["O", "2a", 0.75, 0.25, 0], ["Cl", "2c", 0.25, 0.25, 0.7131]], "relaxed_in": "RPBE", "starting_structure": "a measured one from the Crystallography Open Database"}, "values": {"electronic_permittivity": 4.51, "static_permittivity": null, "refractive_index": 2.123, "birefringence": 0.622, "lowest_optical_vibration_at_Γ_in_cm⁻¹": 37, "highest_vibration_at_Γ_without_the_longitudinal_shift_in_cm⁻¹": 477, "highest_vibration_at_Γ_with_the_longitudinal_shift_in_cm⁻¹": 500}, "notes_on_the_results": {"notes": ["Electronic permittivity ε∞, with the ions held: 5.34 in the plane of a and b and 2.85 along c, with a mean of 4.51. Well below the gap and above the vibrations, the mean gives a refractive index of 2.123, and the birefringence is 0.622, with the lower index for a field along c.", "Born charges in e, as means over directions: Bi +4.23 (principal values +1.91, +5.39 and +5.39), O −2.57 (principal values −3.28, −3.28 and −1.16), Cl −1.65 (principal values −2.11, −2.11 and −0.74).", "The static permittivity is too unsure to count as a result. It rests on a polar vibration so soft, at 37 cm⁻¹, that a small error in the forces would change it by more than a fifth. As calculated, the static permittivity would be 190 in the plane of a and b and 3.89 along c, with a mean of 128. The polar vibrations' mean frequency, weighted by what each adds and taken over inverse squares, is only roughly 38 cm⁻¹.", "Optical vibrations at Γ, without the longitudinal shift, in cm⁻¹: 37* (×2), 43 (×2), 86 (×2), 126, 147*, 176, 262* (×2), 366, 424 (×2), 477*. Those marked * are infrared-active. The lowest one's kinetic energy is 80% Cl and 17% Bi, and the highest one's 94% O. With the field that a long polar wave brings, the highest frequency in any direction is 500 cm⁻¹."], "on_the_method": {"caveats": ["The static permittivity is too unsure to count as a result. It rests on a polar vibration so soft, at 37 cm⁻¹, that a small error in the forces would change it by more than a fifth.", "Its layers, chains or molecules are all but unbound in this functional, so its volume probably depends on where the relaxation stopped."]}}, "run_times": {"this_calculation": ["Our DFT code, RPBE DFPT Γ-point phonons, permittivity and Born charges with their ground state (6 atoms, 64 k-points, 64-point k-mesh for the field's response in a reduced basis): 68 s on 4 vCPUs (Intel Xeon).", "Our DFT code, RPBE DFPT Γ-point phonons with their ground state (6 atoms, 256 k-points): 28 s on 16 vCPUs (Intel Xeon).", "Together these used 12 vCPU-minutes."]}}